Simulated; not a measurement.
{"formula": "C4H4CoN2O6V2", "space_group": "C2/c", "property": "shifts of the vibrations at Γ with pressure", "method": {"name": "harmonic modes at Γ, from force constants by displacements in r²SCAN+rVV10, in cells with 2% less and more volume, with the shape and atoms relaxed, in the same magnetic order", "program": "The DFT code, with our own scripts for the modes and their slopes", "known_error": "We haven't tested a magnet's slopes against measurement, but in 14 insulators without moments, half of 62 measured slopes, all under 10 cm⁻¹ per GPa, were met within 0.4."}, "notes": ["A Grüneisen parameter is −d ln ν/d ln V, and a slope is that times the frequency over the bulk modulus, both at zero pressure and 0 K.", "In our tests, two codes' Grüneisen parameters differed by up to 0.15 for lines above 170 cm⁻¹, and mostly by up to 0.4 for those from 90 to 150, and none under 90 was compared. For a line near 90 cm⁻¹ that pressure softens fast, they were −5.9 and −4.4.", "Polar modes are taken at their transverse frequencies.", "The cell's angles change too, so the axes' changes needn't add up to the volume's.", "The remaining notes are on the crystal's structure and ground state.", "Without a U, the gap in r²SCAN+rVV10 of a compound with moments on an open d shell can be several times too narrow.", "r²SCAN+rVV10 can choose the wrong magnetic order, or give one to a crystal that really has none."], "caution": "The crystal's structure or ground state is in some doubt; see the notes after the results.", "structure": {"cell": {"a": 12.778, "b": 9.746, "c": 6.988, "beta": 111.73}, "sites": [["Co", "4c", 0.25, 0.25, 0], ["V", "8f", 0.1062, 0.0239, 0.1927], ["C", "4e", 0, 0.415, 0.25], ["C", "4e", 0, 0.6876, 0.25], ["C", "8f", 0.0992, 0.4884, 0.3387], ["O", "8f", 0.0598, 0.0465, 0.4223], ["O", "8f", 0.1728, 0.1649, 0.1788], ["O", "8f", 0.1987, 0.0991, 0.8077], ["N", "8f", 0.0992, 0.3739, 0.839], ["H", "4e", 0, 0.304, 0.25], ["H", "4e", 0, 0.7985, 0.25], ["H", "8f", 0.1798, 0.4377, 0.4106]], "relaxed_in": "r²SCAN+rVV10", "starting_structure": "a measured one from the Crystallography Open Database"}, "values": {"highest_mode_slope_cm-1_per_GPa": 8.6, "highest_mode_gruneisen_parameter": 0.14, "least_gruneisen_parameter_of_modes_from_50_cm-1": -0.3, "modes": [{"frequency_cm-1": 87, "symmetry": "Bu", "allowed_in": "infrared", "gruneisen_parameter": 3.4, "slope_cm-1_per_GPa": 5.9, "kinetic_energy_and_motion": "C 73%"}, {"frequency_cm-1": 90, "symmetry": "Au", "allowed_in": "infrared", "gruneisen_parameter": -0.1, "slope_cm-1_per_GPa": -0.1, "kinetic_energy_and_motion": "O 46%, Co 21%"}, {"frequency_cm-1": 101, "symmetry": "Bg", "allowed_in": "Raman", "gruneisen_parameter": -0.3, "slope_cm-1_per_GPa": -0.6, "kinetic_energy_and_motion": "C 49%, O 24%"}, {"frequency_cm-1": 110, "symmetry": "Bu", "allowed_in": "infrared", "gruneisen_parameter": 0.5, "slope_cm-1_per_GPa": 1.0, "kinetic_energy_and_motion": "O 29%, C 21%, V 21%"}, {"frequency_cm-1": 114, "symmetry": "Ag", "allowed_in": "Raman", "gruneisen_parameter": 0.6, "slope_cm-1_per_GPa": 1.4, "kinetic_energy_and_motion": "C 33%, O 32%, N 22%"}, {"frequency_cm-1": 119, "symmetry": "Bg", "allowed_in": "Raman", "gruneisen_parameter": 0.4, "slope_cm-1_per_GPa": 1.0, "kinetic_energy_and_motion": "C 46%, N 20%; turns C₄H₄N₂ groups"}, {"frequency_cm-1": 125, "symmetry": "Bu", "allowed_in": "infrared", "gruneisen_parameter": 1.0, "slope_cm-1_per_GPa": 2.5, "kinetic_energy_and_motion": "C 26%, V 25%, Co 16%"}, {"frequency_cm-1": 137, "symmetry": "Au", "allowed_in": "infrared", "gruneisen_parameter": 0.8, "slope_cm-1_per_GPa": 2.3, "kinetic_energy_and_motion": "Co 42%, O 19%, N 15%"}, {"frequency_cm-1": 137, "symmetry": "Bg", "allowed_in": "Raman", "gruneisen_parameter": 1.3, "slope_cm-1_per_GPa": 3.5, "kinetic_energy_and_motion": "C 34%, O 29%, N 18%"}, {"frequency_cm-1": 141, "symmetry": "Bg", "allowed_in": "Raman", "gruneisen_parameter": 1.5, "slope_cm-1_per_GPa": 4.1, "kinetic_energy_and_motion": "C 58%, N 22%; shifts C₄H₄N₂ groups"}, {"frequency_cm-1": 144, "symmetry": "Ag", "allowed_in": "Raman", "gruneisen_parameter": 1.6, "slope_cm-1_per_GPa": 4.6, "kinetic_energy_and_motion": "C 46%, N 28%, O 16%; shifts C₄H₄N₂ groups"}, {"frequency_cm-1": 153, "symmetry": "Bg", "allowed_in": "Raman", "gruneisen_parameter": 0.6, "slope_cm-1_per_GPa": 1.7, "kinetic_energy_and_motion": "O 72%, C 15%"}, {"frequency_cm-1": 156, "symmetry": "Bu", "allowed_in": "infrared", "gruneisen_parameter": 0.0, "slope_cm-1_per_GPa": 0.1, "kinetic_energy_and_motion": "O 35%, C 18%, Co 17%"}, {"frequency_cm-1": 168, "symmetry": "Au", "allowed_in": "infrared", "gruneisen_parameter": 0.5, "slope_cm-1_per_GPa": 1.6, "kinetic_energy_and_motion": "C 37%, O 26%, N 19%"}, {"frequency_cm-1": 173, "symmetry": "Bu", "allowed_in": "infrared", "gruneisen_parameter": -0.11, "slope_cm-1_per_GPa": -0.4, "kinetic_energy_and_motion": "O 63%"}, {"frequency_cm-1": 173, "symmetry": "Ag", "allowed_in": "Raman", "gruneisen_parameter": 0.54, "slope_cm-1_per_GPa": 1.9, "kinetic_energy_and_motion": "V 39%, O 33%"}, {"frequency_cm-1": 175, "symmetry": "Ag", "allowed_in": "Raman", "gruneisen_parameter": 0.84, "slope_cm-1_per_GPa": 2.9, "kinetic_energy_and_motion": "O 53%, V 24%"}, {"frequency_cm-1": 178, "symmetry": "Bu", "allowed_in": "infrared", "gruneisen_parameter": 0.43, "slope_cm-1_per_GPa": 1.5, "kinetic_energy_and_motion": "Co 46%, O 19%, C 18%"}, {"frequency_cm-1": 182, "symmetry": "Au", "allowed_in": "infrared", "gruneisen_parameter": -0.01, "slope_cm-1_per_GPa": 0.0, "kinetic_energy_and_motion": "Co 66%, O 22%"}, {"frequency_cm-1": 199, "symmetry": "Au", "allowed_in": "infrared", "gruneisen_parameter": -0.02, "slope_cm-1_per_GPa": -0.1, "kinetic_energy_and_motion": "O 42%, V 24%, Co 20%"}, {"frequency_cm-1": 205, "symmetry": "Bu", "allowed_in": "infrared", "gruneisen_parameter": 0.72, "slope_cm-1_per_GPa": 2.9, "kinetic_energy_and_motion": "Co 35%, C 22%, N 19%"}, {"frequency_cm-1": 209, "symmetry": "Ag", "allowed_in": "Raman", "gruneisen_parameter": 0.81, "slope_cm-1_per_GPa": 3.3, "kinetic_energy_and_motion": "O 63%, V 33%"}, {"frequency_cm-1": 210, "symmetry": "Bg", "allowed_in": "Raman", "gruneisen_parameter": -0.02, "slope_cm-1_per_GPa": -0.1, "kinetic_energy_and_motion": "O 41%, V 25%, C 16%"}, {"frequency_cm-1": 218, "symmetry": "Au", "allowed_in": "infrared", "gruneisen_parameter": 1.13, "slope_cm-1_per_GPa": 4.9, "kinetic_energy_and_motion": "O 32%, C 24%, Co 15%"}, {"frequency_cm-1": 224, "symmetry": "Bg", "allowed_in": "Raman", "gruneisen_parameter": -0.08, "slope_cm-1_per_GPa": -0.3, "kinetic_energy_and_motion": "O 34%, N 24%, C 23%"}, {"frequency_cm-1": 226, "symmetry": "Bu", "allowed_in": "infrared", "gruneisen_parameter": 0.36, "slope_cm-1_per_GPa": 1.6, "kinetic_energy_and_motion": "O 27%, Co 23%, C 17%"}, {"frequency_cm-1": 254, "symmetry": "Ag", "allowed_in": "Raman", "gruneisen_parameter": -0.26, "slope_cm-1_per_GPa": -1.3, "kinetic_energy_and_motion": "O 52%, V 45%"}, {"frequency_cm-1": 260, "symmetry": "Au", "allowed_in": "infrared", "gruneisen_parameter": 0.75, "slope_cm-1_per_GPa": 3.9, "kinetic_energy_and_motion": "O 49%, Co 46%"}, {"frequency_cm-1": 263, "symmetry": "Ag", "allowed_in": "Raman", "gruneisen_parameter": 0.34, "slope_cm-1_per_GPa": 1.8, "kinetic_energy_and_motion": "O 88%"}, {"frequency_cm-1": 265, "symmetry": "Bg", "allowed_in": "Raman", "gruneisen_parameter": 0.17, "slope_cm-1_per_GPa": 0.9, "kinetic_energy_and_motion": "O 93%"}, {"frequency_cm-1": 279, "symmetry": "Bu", "allowed_in": "infrared", "gruneisen_parameter": 1.01, "slope_cm-1_per_GPa": 5.6, "kinetic_energy_and_motion": "Co 61%, O 19%"}, {"frequency_cm-1": 288, "symmetry": "Bg", "allowed_in": "Raman", "gruneisen_parameter": 0.73, "slope_cm-1_per_GPa": 4.2, "kinetic_energy_and_motion": "O 89%"}, {"frequency_cm-1": 292, "symmetry": "Ag", "allowed_in": "Raman", "gruneisen_parameter": 0.82, "slope_cm-1_per_GPa": 4.7, "kinetic_energy_and_motion": "O 72%, V 27%"}, {"frequency_cm-1": 305, "symmetry": "Bu", "allowed_in": "infrared", "gruneisen_parameter": 0.39, "slope_cm-1_per_GPa": 2.4, "kinetic_energy_and_motion": "O 72%, V 25%"}, {"frequency_cm-1": 307, "symmetry": "Au", "allowed_in": "infrared", "gruneisen_parameter": 0.65, "slope_cm-1_per_GPa": 4.0, "kinetic_energy_and_motion": "O 76%, Co 20%"}, {"frequency_cm-1": 313, "symmetry": "Bg", "allowed_in": "Raman", "gruneisen_parameter": 0.09, "slope_cm-1_per_GPa": 0.6, "kinetic_energy_and_motion": "O 56%, V 42%"}, {"frequency_cm-1": 319, "symmetry": "Au", "allowed_in": "infrared", "gruneisen_parameter": 1.24, "slope_cm-1_per_GPa": 7.8, "kinetic_energy_and_motion": "O 81%, Co 17%"}, {"frequency_cm-1": 335, "symmetry": "Bu", "allowed_in": "infrared", "gruneisen_parameter": 0.7, "slope_cm-1_per_GPa": 4.7, "kinetic_energy_and_motion": "O 67%, V 19%"}, {"frequency_cm-1": 351, "symmetry": "Bu", "allowed_in": "infrared", "gruneisen_parameter": 1.17, "slope_cm-1_per_GPa": 8.1, "kinetic_energy_and_motion": "O 83%"}, {"frequency_cm-1": 366, "symmetry": "Au", "allowed_in": "infrared", "gruneisen_parameter": 0.77, "slope_cm-1_per_GPa": 5.6, "kinetic_energy_and_motion": "V 52%, O 35%"}, {"frequency_cm-1": 366, "symmetry": "Bu", "allowed_in": "infrared", "gruneisen_parameter": 0.0, "slope_cm-1_per_GPa": 0.0, "kinetic_energy_and_motion": "C 50%, H 30%, N 16%; bends C₄H₄N₂ groups"}, {"frequency_cm-1": 367, "symmetry": "Bg", "allowed_in": "Raman", "gruneisen_parameter": -0.02, "slope_cm-1_per_GPa": -0.2, "kinetic_energy_and_motion": "C 52%, H 31%; bends C₄H₄N₂ groups"}, {"frequency_cm-1": 397, "symmetry": "Ag", "allowed_in": "Raman", "gruneisen_parameter": 0.29, "slope_cm-1_per_GPa": 2.3, "kinetic_energy_and_motion": "O 98%"}, {"frequency_cm-1": 402, "symmetry": "Au", "allowed_in": "infrared", "gruneisen_parameter": 0.61, "slope_cm-1_per_GPa": 4.9, "kinetic_energy_and_motion": "O 58%, V 32%"}, {"frequency_cm-1": 403, "symmetry": "Bg", "allowed_in": "Raman", "gruneisen_parameter": 0.44, "slope_cm-1_per_GPa": 3.5, "kinetic_energy_and_motion": "O 72%, V 28%"}, {"frequency_cm-1": 403, "symmetry": "Bu", "allowed_in": "infrared", "gruneisen_parameter": 0.71, "slope_cm-1_per_GPa": 5.6, "kinetic_energy_and_motion": "O 83%"}, {"frequency_cm-1": 435, "symmetry": "Ag", "allowed_in": "Raman", "gruneisen_parameter": 0.16, "slope_cm-1_per_GPa": 1.4, "kinetic_energy_and_motion": "N 41%, O 17%, V 17%; bends C₄H₄N₂ groups"}, {"frequency_cm-1": 440, "symmetry": "Ag", "allowed_in": "Raman", "gruneisen_parameter": 0.34, "slope_cm-1_per_GPa": 2.9, "kinetic_energy_and_motion": "O 33%, V 33%, N 22%"}, {"frequency_cm-1": 445, "symmetry": "Bg", "allowed_in": "Raman", "gruneisen_parameter": 0.87, "slope_cm-1_per_GPa": 7.7, "kinetic_energy_and_motion": "V 58%, O 41%; stretches V–O"}, {"frequency_cm-1": 449, "symmetry": "Au", "allowed_in": "infrared", "gruneisen_parameter": 0.14, "slope_cm-1_per_GPa": 1.2, "kinetic_energy_and_motion": "N 61%, C 17%; bends C₄H₄N₂ groups"}, {"frequency_cm-1": 454, "symmetry": "Au", "allowed_in": "infrared", "gruneisen_parameter": 0.82, "slope_cm-1_per_GPa": 7.3, "kinetic_energy_and_motion": "O 73%, V 21%"}, {"frequency_cm-1": 488, "symmetry": "Bg", "allowed_in": "Raman", "gruneisen_parameter": 0.47, "slope_cm-1_per_GPa": 4.5, "kinetic_energy_and_motion": "O 79%, V 21%"}, {"frequency_cm-1": 510, "symmetry": "Au", "allowed_in": "infrared", "gruneisen_parameter": 0.26, "slope_cm-1_per_GPa": 2.6, "kinetic_energy_and_motion": "O 63%, V 35%"}, {"frequency_cm-1": 512, "symmetry": "Bu", "allowed_in": "infrared", "gruneisen_parameter": 1.23, "slope_cm-1_per_GPa": 12.4, "kinetic_energy_and_motion": "O 85%; stretches V–O"}, {"frequency_cm-1": 559, "symmetry": "Ag", "allowed_in": "Raman", "gruneisen_parameter": 0.42, "slope_cm-1_per_GPa": 4.6, "kinetic_energy_and_motion": "O 100%"}, {"frequency_cm-1": 601, "symmetry": "Bu", "allowed_in": "infrared", "gruneisen_parameter": 0.31, "slope_cm-1_per_GPa": 3.7, "kinetic_energy_and_motion": "O 70%, V 26%"}, {"frequency_cm-1": 660, "symmetry": "Bg", "allowed_in": "Raman", "gruneisen_parameter": 0.07, "slope_cm-1_per_GPa": 0.9, "kinetic_energy_and_motion": "N 50%, C 44%; bends C₄H₄N₂ groups"}, {"frequency_cm-1": 661, "symmetry": "Bu", "allowed_in": "infrared", "gruneisen_parameter": 0.07, "slope_cm-1_per_GPa": 0.9, "kinetic_energy_and_motion": "N 49%, C 44%; bends C₄H₄N₂ groups"}, {"frequency_cm-1": 696, "symmetry": "Au", "allowed_in": "infrared", "gruneisen_parameter": 0.08, "slope_cm-1_per_GPa": 1.1, "kinetic_energy_and_motion": "C 70%, N 23%; bends C₄H₄N₂ groups"}, {"frequency_cm-1": 697, "symmetry": "Ag", "allowed_in": "Raman", "gruneisen_parameter": 0.09, "slope_cm-1_per_GPa": 1.3, "kinetic_energy_and_motion": "C 70%, N 23%; bends C₄H₄N₂ groups"}, {"frequency_cm-1": 706, "symmetry": "Bg", "allowed_in": "Raman", "gruneisen_parameter": 0.37, "slope_cm-1_per_GPa": 5.1, "kinetic_energy_and_motion": "O 71%; stretches V–O"}, {"frequency_cm-1": 711, "symmetry": "Bu", "allowed_in": "infrared", "gruneisen_parameter": -0.03, "slope_cm-1_per_GPa": -0.4, "kinetic_energy_and_motion": "H 58%, C 24%, N 19%; bends C₄H₄N₂ groups"}, {"frequency_cm-1": 717, "symmetry": "Bg", "allowed_in": "Raman", "gruneisen_parameter": 0.07, "slope_cm-1_per_GPa": 1.0, "kinetic_energy_and_motion": "H 45%, C 19%, O 17%; bends C₄H₄N₂ groups"}, {"frequency_cm-1": 725, "symmetry": "Ag", "allowed_in": "Raman", "gruneisen_parameter": 0.5, "slope_cm-1_per_GPa": 7.1, "kinetic_energy_and_motion": "O 97%; stretches V–O"}, {"frequency_cm-1": 739, "symmetry": "Au", "allowed_in": "infrared", "gruneisen_parameter": 0.35, "slope_cm-1_per_GPa": 5.0, "kinetic_energy_and_motion": "O 90%; stretches V–O"}, {"frequency_cm-1": 818, "symmetry": "Ag", "allowed_in": "Raman", "gruneisen_parameter": 0.16, "slope_cm-1_per_GPa": 2.5, "kinetic_energy_and_motion": "O 66%, V 33%; stretches V–O"}, {"frequency_cm-1": 828, "symmetry": "Bg", "allowed_in": "Raman", "gruneisen_parameter": -0.12, "slope_cm-1_per_GPa": -2.0, "kinetic_energy_and_motion": "H 54%, C 29%, N 17%; bends C₄H₄N₂ groups"}, {"frequency_cm-1": 832, "symmetry": "Bu", "allowed_in": "infrared", "gruneisen_parameter": -0.11, "slope_cm-1_per_GPa": -1.7, "kinetic_energy_and_motion": "H 51%, C 28%, N 17%; bends C₄H₄N₂ groups"}, {"frequency_cm-1": 879, "symmetry": "Bg", "allowed_in": "Raman", "gruneisen_parameter": 0.35, "slope_cm-1_per_GPa": 6.1, "kinetic_energy_and_motion": "O 84%; stretches V–O"}, {"frequency_cm-1": 881, "symmetry": "Bu", "allowed_in": "infrared", "gruneisen_parameter": 0.52, "slope_cm-1_per_GPa": 9.1, "kinetic_energy_and_motion": "O 80%, V 18%; stretches V–O"}, {"frequency_cm-1": 884, "symmetry": "Au", "allowed_in": "infrared", "gruneisen_parameter": 0.47, "slope_cm-1_per_GPa": 8.2, "kinetic_energy_and_motion": "O 75%, V 25%; stretches V–O"}, {"frequency_cm-1": 934, "symmetry": "Bu", "allowed_in": "infrared", "gruneisen_parameter": 0.18, "slope_cm-1_per_GPa": 3.2, "kinetic_energy_and_motion": "O 53%, V 18%, H 16%; stretches V–O"}, {"frequency_cm-1": 942, "symmetry": "Au", "allowed_in": "infrared", "gruneisen_parameter": 0.3, "slope_cm-1_per_GPa": 5.7, "kinetic_energy_and_motion": "O 79%, V 21%; stretches V–O"}, {"frequency_cm-1": 943, "symmetry": "Bg", "allowed_in": "Raman", "gruneisen_parameter": -0.1, "slope_cm-1_per_GPa": -1.9, "kinetic_energy_and_motion": "H 54%, C 27%; bends C₄H₄N₂ groups"}, {"frequency_cm-1": 949, "symmetry": "Bu", "allowed_in": "infrared", "gruneisen_parameter": -0.05, "slope_cm-1_per_GPa": -0.9, "kinetic_energy_and_motion": "H 51%, C 22%, O 19%; bends C₄H₄N₂ groups"}, {"frequency_cm-1": 954, "symmetry": "Bg", "allowed_in": "Raman", "gruneisen_parameter": 0.19, "slope_cm-1_per_GPa": 3.6, "kinetic_energy_and_motion": "O 59%, V 23%; stretches V–O"}, {"frequency_cm-1": 956, "symmetry": "Ag", "allowed_in": "Raman", "gruneisen_parameter": 0.27, "slope_cm-1_per_GPa": 5.1, "kinetic_energy_and_motion": "O 78%, V 20%; stretches V–O"}, {"frequency_cm-1": 995, "symmetry": "Ag", "allowed_in": "Raman", "gruneisen_parameter": -0.04, "slope_cm-1_per_GPa": -0.8, "kinetic_energy_and_motion": "H 70%, C 29%; bends C₄H₄N₂ groups"}, {"frequency_cm-1": 997, "symmetry": "Au", "allowed_in": "infrared", "gruneisen_parameter": -0.03, "slope_cm-1_per_GPa": -0.6, "kinetic_energy_and_motion": "H 70%, C 28%; bends C₄H₄N₂ groups"}, {"frequency_cm-1": 1017, "symmetry": "Bu", "allowed_in": "infrared", "gruneisen_parameter": -0.07, "slope_cm-1_per_GPa": -1.4, "kinetic_energy_and_motion": "H 67%, C 33%; bends C₄H₄N₂ groups"}, {"frequency_cm-1": 1018, "symmetry": "Bg", "allowed_in": "Raman", "gruneisen_parameter": -0.06, "slope_cm-1_per_GPa": -1.2, "kinetic_energy_and_motion": "H 67%, C 33%; bends C₄H₄N₂ groups"}, {"frequency_cm-1": 1034, "symmetry": "Au", "allowed_in": "infrared", "gruneisen_parameter": 0.11, "slope_cm-1_per_GPa": 2.3, "kinetic_energy_and_motion": "N 63%, C 34%"}, {"frequency_cm-1": 1037, "symmetry": "Ag", "allowed_in": "Raman", "gruneisen_parameter": 0.12, "slope_cm-1_per_GPa": 2.5, "kinetic_energy_and_motion": "N 64%, C 32%"}, {"frequency_cm-1": 1088, "symmetry": "Au", "allowed_in": "infrared", "gruneisen_parameter": 0.06, "slope_cm-1_per_GPa": 1.2, "kinetic_energy_and_motion": "C 72%, H 18%; bends C₄H₄N₂ groups"}, {"frequency_cm-1": 1091, "symmetry": "Ag", "allowed_in": "Raman", "gruneisen_parameter": 0.06, "slope_cm-1_per_GPa": 1.3, "kinetic_energy_and_motion": "C 74%, H 18%; bends C₄H₄N₂ groups"}, {"frequency_cm-1": 1092, "symmetry": "Bg", "allowed_in": "Raman", "gruneisen_parameter": 0.0, "slope_cm-1_per_GPa": -0.1, "kinetic_energy_and_motion": "H 62%, C 20%, N 19%; bends C₄H₄N₂ groups"}, {"frequency_cm-1": 1095, "symmetry": "Bu", "allowed_in": "infrared", "gruneisen_parameter": 0.01, "slope_cm-1_per_GPa": 0.1, "kinetic_energy_and_motion": "H 62%, C 20%, N 18%; bends C₄H₄N₂ groups"}, {"frequency_cm-1": 1158, "symmetry": "Ag", "allowed_in": "Raman", "gruneisen_parameter": 0.06, "slope_cm-1_per_GPa": 1.4, "kinetic_energy_and_motion": "C 55%, H 41%; bends C₄H₄N₂ groups"}, {"frequency_cm-1": 1160, "symmetry": "Au", "allowed_in": "infrared", "gruneisen_parameter": 0.05, "slope_cm-1_per_GPa": 1.2, "kinetic_energy_and_motion": "C 55%, H 42%; bends C₄H₄N₂ groups"}, {"frequency_cm-1": 1213, "symmetry": "Bu", "allowed_in": "infrared", "gruneisen_parameter": 0.04, "slope_cm-1_per_GPa": 1.0, "kinetic_energy_and_motion": "H 67%, C 26%; bends C₄H₄N₂ groups"}, {"frequency_cm-1": 1217, "symmetry": "Bg", "allowed_in": "Raman", "gruneisen_parameter": 0.04, "slope_cm-1_per_GPa": 1.0, "kinetic_energy_and_motion": "H 63%, C 28%; bends C₄H₄N₂ groups"}, {"frequency_cm-1": 1285, "symmetry": "Bu", "allowed_in": "infrared", "gruneisen_parameter": 0.15, "slope_cm-1_per_GPa": 3.7, "kinetic_energy_and_motion": "C 55%, N 33%; stretches C–N antisymmetrically"}, {"frequency_cm-1": 1290, "symmetry": "Bg", "allowed_in": "Raman", "gruneisen_parameter": 0.15, "slope_cm-1_per_GPa": 3.8, "kinetic_energy_and_motion": "C 53%, N 31%, H 15%; stretches C–N antisymmetrically"}, {"frequency_cm-1": 1368, "symmetry": "Bg", "allowed_in": "Raman", "gruneisen_parameter": 0.04, "slope_cm-1_per_GPa": 1.2, "kinetic_energy_and_motion": "H 86%; bends C₄H₄N₂ groups"}, {"frequency_cm-1": 1369, "symmetry": "Bu", "allowed_in": "infrared", "gruneisen_parameter": 0.04, "slope_cm-1_per_GPa": 1.1, "kinetic_energy_and_motion": "H 86%; bends C₄H₄N₂ groups"}, {"frequency_cm-1": 1426, "symmetry": "Au", "allowed_in": "infrared", "gruneisen_parameter": 0.04, "slope_cm-1_per_GPa": 1.1, "kinetic_energy_and_motion": "N 48%, H 34%, C 18%; stretches C–N"}, {"frequency_cm-1": 1427, "symmetry": "Ag", "allowed_in": "Raman", "gruneisen_parameter": 0.04, "slope_cm-1_per_GPa": 1.1, "kinetic_energy_and_motion": "N 48%, H 35%, C 17%; stretches C–N"}, {"frequency_cm-1": 1483, "symmetry": "Bu", "allowed_in": "infrared", "gruneisen_parameter": 0.03, "slope_cm-1_per_GPa": 0.9, "kinetic_energy_and_motion": "H 46%, C 45%"}, {"frequency_cm-1": 1483, "symmetry": "Bg", "allowed_in": "Raman", "gruneisen_parameter": 0.03, "slope_cm-1_per_GPa": 0.8, "kinetic_energy_and_motion": "C 46%, H 46%"}, {"frequency_cm-1": 1585, "symmetry": "Ag", "allowed_in": "Raman", "gruneisen_parameter": 0.04, "slope_cm-1_per_GPa": 1.3, "kinetic_energy_and_motion": "C 65%, N 18%, H 17%; stretches C–N"}, {"frequency_cm-1": 1586, "symmetry": "Au", "allowed_in": "infrared", "gruneisen_parameter": 0.04, "slope_cm-1_per_GPa": 1.4, "kinetic_energy_and_motion": "C 65%, N 18%, H 17%; stretches C–N"}, {"frequency_cm-1": 1615, "symmetry": "Bg", "allowed_in": "Raman", "gruneisen_parameter": 0.08, "slope_cm-1_per_GPa": 2.5, "kinetic_energy_and_motion": "C 75%"}, {"frequency_cm-1": 1615, "symmetry": "Bu", "allowed_in": "infrared", "gruneisen_parameter": 0.07, "slope_cm-1_per_GPa": 2.4, "kinetic_energy_and_motion": "C 76%"}, {"frequency_cm-1": 3194, "symmetry": "Au", "allowed_in": "infrared", "gruneisen_parameter": 0.09, "slope_cm-1_per_GPa": 5.6, "kinetic_energy_and_motion": "H 92%; stretches C–H"}, {"frequency_cm-1": 3194, "symmetry": "Ag", "allowed_in": "Raman", "gruneisen_parameter": 0.09, "slope_cm-1_per_GPa": 5.6, "kinetic_energy_and_motion": "H 92%; stretches C–H"}, {"frequency_cm-1": 3197, "symmetry": "Bg", "allowed_in": "Raman", "gruneisen_parameter": 0.07, "slope_cm-1_per_GPa": 4.1, "kinetic_energy_and_motion": "H 92%; stretches C–H"}, {"frequency_cm-1": 3198, "symmetry": "Bu", "allowed_in": "infrared", "gruneisen_parameter": 0.07, "slope_cm-1_per_GPa": 4.1, "kinetic_energy_and_motion": "H 92%; stretches C–H"}, {"frequency_cm-1": 3210, "symmetry": "Au", "allowed_in": "infrared", "gruneisen_parameter": 0.01, "slope_cm-1_per_GPa": 0.8, "kinetic_energy_and_motion": "H 92%; stretches C–H"}, {"frequency_cm-1": 3210, "symmetry": "Ag", "allowed_in": "Raman", "gruneisen_parameter": 0.01, "slope_cm-1_per_GPa": 0.8, "kinetic_energy_and_motion": "H 92%; stretches C–H"}, {"frequency_cm-1": 3212, "symmetry": "Au", "allowed_in": "infrared", "gruneisen_parameter": 0.13, "slope_cm-1_per_GPa": 8.5, "kinetic_energy_and_motion": "H 91%; stretches C–H"}, {"frequency_cm-1": 3213, "symmetry": "Ag", "allowed_in": "Raman", "gruneisen_parameter": 0.14, "slope_cm-1_per_GPa": 8.6, "kinetic_energy_and_motion": "H 91%; stretches C–H"}], "bulk_modulus_GPa": 50, "percent_change_of_axes_for_1_percent_of_volume": {"a": 0.04, "b": 0.6, "c": 0.32}}, "ground_state": {"method": "r²SCAN+rVV10", "program": "dft", "energy_above_hull_meV_per_atom": 150, "magnetic_order": "antiferromagnetic"}, "notes_on_the_results": {"notes": ["A separate calculation of its harmonic spectrum, by frozen waves, found no imaginary mode at its own wavevectors.", "The remaining notes are on the crystal's structure and ground state.", "Learned potentials relaxed some other structures of this formula and put them higher, and DFT didn't calculate them, so one may still be lower."]}, "run_times": {"this_property": ["r²SCAN+rVV10 relaxation in a fixed cell, 9 runs (38 atoms, 120 k-points, spin-polarised): from 1.8 min (2 steps) to 5.0 min (6 steps) on 16 vCPUs (AMD EPYC), summing to 32 min.", "r²SCAN+rVV10 finite-difference Γ-point phonons with their ground state, 3 runs (38 atoms, 60 k-points, spin-polarised): 2.0 to 3.1 h each on 16 vCPUs (Intel Xeon), summing to 7.8 h.", "Together these used 134 vCPU-hours."]}}